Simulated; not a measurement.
{"formula": "PtCu15Zn4", "space_group": "P4/mmm", "property": "plasma frequency and Fermi velocity", "method": {"name": "r²SCAN", "program": "The DFT code and BoltzTraP2 26.3.1", "known_error": "In our tests on 28 metals, its plasma frequencies missed the measured ones by 13% in the median and were mostly too high, most of all in the magnets Fe and FeSn, at 1.7 and 2.6 times the measured."}, "notes": ["BoltzTraP2 interpolated the bands from 10286 irreducible k-points. The sums over the Fermi surface are at 300 K, without spin–orbit coupling. The plasma frequency is Drude's, unscreened. All electrons are taken to have one mean free path λ, which isn't calculated. Correlations that make electrons heavier are left out."], "structure": {"cell": {"a": 3.649, "c": 18.078}, "sites": [["Pt", "1a", 0, 0, 0], ["Cu", "1c", 0.5, 0.5, 0], ["Cu", "2e", 0, 0.5, 0.5], ["Cu", "2h", 0.5, 0.5, 0.2032], ["Cu", "2h", 0.5, 0.5, 0.4013], ["Cu", "4i", 0, 0.5, 0.1032], ["Cu", "4i", 0, 0.5, 0.3015], ["Zn", "2g", 0, 0, 0.2011], ["Zn", "2g", 0, 0, 0.4004]], "relaxed_in": "r²SCAN", "starting_structure": "a calculated one from the Alexandria database"}, "values": {"plasma_frequency_eV": 6.94, "rms_fermi_velocity_1e5_m_per_s": 9.24, "resistivity_times_mean_free_path_1e-16_ohm_m2": 9.78, "lowest_plasma_frequency_eV": 6.4, "highest_plasma_frequency_eV": 7.19, "resistivity_times_mean_free_path_along_best_axis_1e-16_ohm_m2": 9.18, "resistivity_times_mean_free_path_along_worst_axis_1e-16_ohm_m2": 11.3}, "ground_state": {"method": "r²SCAN", "program": "dft", "energy_above_hull_meV_per_atom": 22, "magnetic_order": "none"}, "notes_on_the_results": {"notes": ["The plasma frequency is 7.19 eV in the ab plane and 6.40 along c, with a root mean square of 6.94. On their own k-mesh, these sums have 0.26 states per eV and atom at the Fermi level.", "The resistivity times λ is 9.18 × 10⁻¹⁶ Ω m² in the ab plane and 11.3 along c, with a harmonic mean of 9.78."]}, "run_times": {"this_property": ["r²SCAN single point with band energies, 44 runs (20 atoms, 256 k-points): from 21 s (bands at 45 k-points) to 2.3 min (bands at 467 k-points) on 16 vCPUs (Intel Xeon), summing to 63 min.", "BoltzTraP2, band interpolation and Boltzmann transport, 5 runs (20 atoms, 12 bands): from 5 s (45 irreducible k-points) to 29 s (1,404 irreducible k-points) on 4 vCPUs (AMD EPYC), summing to 77 s.", "BoltzTraP2, band interpolation and Boltzmann transport, 2 runs (20 atoms, 12 bands): 94 s (3,731 irreducible k-points) and 9.7 min (10,286 irreducible k-points) on 32 vCPUs (AMD EPYC).", "Together these used 23 vCPU-hours."]}}